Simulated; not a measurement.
{"formula": "TaMn2Pt", "space_group": "P4/mmm", "property": "relaxed structure and formation energy", "method": {"name": "r²SCAN", "program": "dft", "known_error": "On magnetic metals in our tests, it missed measured formation enthalpies by 0.08 eV per atom and volumes by 2% on average. Its competing phases and elements may have used any of our builds. Put on one zero, their energies agreed within 0.13 meV per atom in nine of ten, but about one magnetic run in fifty ended in another state."}, "notes": ["A learned potential took the relaxation's first steps, and DFT finished it. No distortion of lower symmetry was looked for, except any that an order of spins or orbitals brings, so the crystal may be unstable against one.", "The values with spin–orbit coupling rest on a further run, with no atom moved and the spins started along c. All the others leave it out.", "The hull is built from a list of measured and predicted phases of these elements, in the same method. Most of those were relaxed by a learned potential and then loosely by DFT, which in a few left the potential's cell as it was.", "In our tests the cohesive energies of 22 transition metals missed by 0.4 eV per atom on average, and a compound carries its elements' errors in proportion.", "The states at the Fermi level are averaged over about 0.1 eV.", "The formation energy is relative to bcc Ta, antiferromagnetic δ-Mn (lower in r²SCAN than its usual form) and fcc Pt.", "Our list of phases has no other structure of this formula, so none was compared.", "The magnetic orders were compared without spin–orbit coupling, which is strong on Ta, and can change which is lowest.", "r²SCAN can give a metal moments that are too large, or that the real one lacks, and can choose the wrong order.", "r²SCAN's large moments on Mn made several metals' volumes over 5% too large in our tests."], "structure": {"cell": {"a": 4.058, "c": 3.565}, "sites": [["Ta", "1a", 0, 0, 0], ["Mn", "2e", 0, 0.5, 0.5], ["Pt", "1c", 0.5, 0.5, 0]], "relaxed_in": "r²SCAN", "before_relaxation": {"source": "a calculated one from the Alexandria database", "space_group": "P4/mmm", "cell": {"a": 4.037, "c": 3.576}, "sites": [["Ta", "1a", 0, 0, 0], ["Mn", "2e", 0, 0.5, 0.5], ["Pt", "1c", 0.5, 0.5, 0]]}}, "values": {"formation_energy_eV_per_atom": -0.375, "energy_above_hull_meV_per_atom": 98, "cohesive_energy_eV_per_atom": 5.4, "band_gap_eV": 0.0, "states_at_fermi_level_per_eV_per_atom": 0.48, "unenhanced_sommerfeld_coefficient_mJ_per_K2_per_mol_of_atoms": 1.12, "density_g_per_cm3": 13.75, "volume_Å3_per_atom": 14.67, "magnetic_order": "ferrimagnetic", "kind_of_order_is_decided_in_this_method": true, "net_moment_μB_per_formula_unit": 4.92, "formation_energy_with_spin_orbit_eV_per_atom": -0.379, "band_gap_with_spin_orbit_eV": 0.0, "states_at_fermi_level_with_spin_orbit_per_eV_per_atom": 0.48, "dimensions_of_bonding": 3, "is_polar": false, "nearest_neighbours_Å": {"Mn–Pt": 2.7, "Ta–Mn": 2.7}, "neighbours": {"Ta": "8 Mn at 2.70 Å and 4 Pt at 2.87 Å [cuboctahedron]", "Mn": "4 Ta at 2.70 Å, 4 Pt at 2.70 Å and 4 Mn at 2.87 Å [cuboctahedron]", "Pt": "8 Mn at 2.70 Å and 4 Ta at 2.87 Å [cuboctahedron]"}, "shortest_distances_of_other_pairs_Å": {"Ta–Ta": 3.56, "Pt–Pt": 3.56}, "lowest_mixture_of_other_formulas": [{"formula": "Mn3Pt", "space_group": "I4/mmm", "share_of_atoms": 0.667, "formation_energy_eV_per_atom": -0.479, "structure_is_by_analogy": true}, {"formula": "Ta3Pt", "space_group": "Pm-3n", "share_of_atoms": 0.333, "formation_energy_eV_per_atom": -0.46, "structure_is_by_analogy": true}], "energy_above_that_mixture_meV_per_atom": 98}, "run_times": {"relaxation_and_ground_state": ["The learned potential PET-OMat, first guess at the structure, which DFT may not use (4 atoms): 10 s on 4 vCPUs (AMD EPYC).", "r²SCAN single point, 2 runs (4 atoms, spin-polarised): 14 s (144 k-points) and 22 s (504 k-points, light settings) on 4 vCPUs (Intel Xeon).", "r²SCAN relaxation, 2 runs (4 atoms, spin-polarised): 22 s (640 k-points, 6 steps) and 33 s (686 k-points, 7 steps) on 4 vCPUs (Intel Xeon).", "r²SCAN relaxation, 5 runs (spin-polarised): from 5 s (8 atoms, 300 k-points, 2 steps) to 39 s (4 atoms, 3,456 k-points, 7 steps) on 16 vCPUs, summing to 80 s.", "r²SCAN single point, 13 runs (spin-polarised): from 8 s (4 atoms, 150 k-points) to 50 s (16 atoms, 144 k-points, light settings) on 4 vCPUs (Intel Xeon), summing to 4.9 min.", "r²SCAN single point (16 atoms, 160 k-points, spin-polarised, light settings): 7 s on 16 vCPUs (AMD EPYC).", "r²SCAN single point with band energies (4 atoms, 3,328 k-points, bands at 328 k-points, spin-polarised): 7 s on 16 vCPUs (AMD EPYC).", "r²SCAN single point with density of states (4 atoms, 2,304 k-points, spin-polarised): 35 s on 4 vCPUs (Intel Xeon).", "r²SCAN+SOC single point with density of states (4 atoms, 2,304 k-points): 24 s on 16 vCPUs (Intel Xeon).", "Together these used 60 vCPU-minutes."]}}